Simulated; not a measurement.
{"formula": "CuGeO3", "space_group": "Pmma", "property": "core-level shift in X-ray photoemission", "of": {"line": "Ge 3d", "reference": "germanium, in space group 227"}, "method": {"name": "r²SCAN without spin–orbit coupling, with a core electron taken out of one atom in a supercell of 80 atoms, and the valence electrons relaxed (ΔSCF). Our own script subtracts the reference crystal's result", "program": "VASP 6.6.1, with our DFT code and pydefect 0.10.1 for a charged supercell's images", "known_error": "Our only tests on magnets were ten lines of Fe, Co, Ni, NiO, Co₃Sn₂S₂, CuBi₂O₄ and VN (to which r²SCAN gives moments), of which divalent Cu's lay 1.5 eV below the measured one, and the others from 0.7 below to 0.4 above, while in ionic oxides without moments most lines were about 1 eV too high."}, "notes": ["The hole leaves the supercell charged. The screening part includes a correction of +0.51 eV for its periodic images, with the electrons' permittivity of 3.8 to 4.8 that our DFT code gives in PBEsol+U.", "Where Ge is bonded to oxygen or fluorine, as here, its line is less sure than usual. In our tests on oxides, a second code's shifts differed from VASP's by 0.3 to 0.5 eV.", "Counted from the valence band's top, as the known error's measurements of such crystals are too, a shift tells as much of that top as of the atom's charge. Counted from the Fermi level, as most spectra are, the line would lie higher by up to that top's real distance from the conduction band. The top is r²SCAN's, whose error differs between kinds of state, so a small shift between two crystals with unlike tops may be the functional's.", "The reference is counted from its valence band's top, so the shift is higher than it would be from its Fermi level, by up to its gap. The reference's hole is corrected for its periodic images, and that is subtracted with it.", "A positive shift is a higher binding energy than the reference's. The initial-state part is from the level's depth in the ground state, and the screening part is positive where the hole is screened less well than in the reference. Satellites, vibrations and surfaces are left out.", "The level's depth is from the crystal's own cell, and the screening part from two runs of the supercell with the same settings, with the hole and without. There the hole's atom is a species of its own, and the others may have softer PAW files.", "The reference was calculated at its measured structure.", "The remaining notes are on the crystal's structure and ground state.", "Without a U, the gap in r²SCAN+rVV10 of a compound with moments on an open d shell can be several times too narrow.", "r²SCAN+rVV10 can choose the wrong magnetic order, or give one to a crystal that really has none."], "structure": {"cell": {"a": 8.23, "b": 2.947, "c": 4.819}, "sites": [["Cu", "2a", 0, 0, 0], ["Ge", "2f", 0.25, 0.5, 0.4337], ["O", "2e", 0.25, 0, 0.6403], ["O", "4j", 0.0776, 0.5, 0.2222]], "relaxed_in": "r²SCAN+rVV10", "starting_structure": "a measured one from the Crystallography Open Database"}, "values": {"binding_energy_from_the_valence_band_top_eV": 29.8, "binding_energy_shift_eV": 0.44, "initial_state_part_eV": -0.55, "screening_part_eV": 0.99, "counted_from": "the valence band's top", "reference_counted_from": "the valence band's top"}, "ground_state": {"method": "r²SCAN+rVV10", "program": "our DFT code", "energy_above_hull_meV_per_atom": 61, "magnetic_order": "antiferromagnetic"}, "notes_on_the_results": {"notes": ["The spins were started in the crystal's antiferromagnetic order. The reference, germanium, is calculated with no moments allowed, so any shift includes what the moments themselves do.", "The remaining notes are on the crystal's structure and ground state.", "An estimate puts this formula's other structure higher. It rests on a stored DFT result in VASP's r²SCAN+rVV10, shifted by a fit to the scale of our DFT code's r²SCAN+rVV10. Only the shift depends on a structure that a learned potential relaxed."]}, "run_times": {"this_property": ["Our DFT code, PBEsol+U DFPT permittivity and Born charges with their ground state (20 atoms, 90 k-points, 144-point k-mesh for the field's response in a reduced basis, spin-polarised): 8.0 min on 16 vCPUs (Intel Xeon).", "pydefect, image-charge correction, 2 runs: 2 s each on 4 vCPUs (AMD EPYC).", "Our DFT code, r²SCAN DFPT permittivity and Born charges with their ground state (2 atoms, 9×9×9 k-mesh, 12×12×12 non-uniform k-mesh for the field's response in a reduced basis): 34 s on 4 vCPUs (Intel Xeon).", "Its runs, timed or not, include those on its reference."]}}